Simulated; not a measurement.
{"formula": "RbTaBr6", "space_group": "F-43m", "property": "effective masses", "method": {"name": "r²SCAN+rVV10 without spin–orbit coupling or phonons, as the bare bands' conductivity masses, averaged over each edge's carriers at 300 K", "program": "The DFT code and BoltzTraP2 26.3.1", "known_error": "In our tests against HSE06 with spin–orbit coupling, r²SCAN's mean masses were 8% off for the electrons of 12 semiconductors and 13% off for the holes of nine, which were mostly too light."}, "notes": ["The distance to the next band is the least at one k-point, among the states within 0.1 eV of the edge.", "Spin–orbit coupling on its heavy atoms can change the masses markedly.", "Spin–orbit coupling splits a degenerate valence top, and in our tests on nine cubic crystals made the holes' density-of-states mass 1.8 times lighter.", "The remaining notes are on the crystal's structure and ground state.", "The gap of a halide in r²SCAN+rVV10 is typically 25 to 35% too narrow, by our tests.", "With spin–orbit coupling a gap in r²SCAN+rVV10 is usually too narrow, so it needn't be nearer the real one than the gap without."], "caution": "Some of these results are doubtful; see the notes after them.", "structure": {"cell": {"a": 10.421}, "sites": [["Rb", "4a", 0, 0, 0], ["Ta", "4c", 0.25, 0.25, 0.25], ["Br", "24g", 0.0084, 0.25, 0.25]], "relaxed_in": "r²SCAN+rVV10", "starting_structure": "a calculated one, made by putting other elements into a structure from the Materials Project or the Crystallography Open Database and relaxing it with the learned potential PET-OMat"}, "values": {"electron_mass_mₑ": 1.4, "electron_density_of_states_mass_mₑ": 5.6, "effective_density_of_conduction_states_at_300_K_per_cm3": 3.4e+20, "conduction_bottom_at": "X", "distance_to_the_next_conduction_band_eV": 0.0, "hole_mass_mₑ": 1.6, "hole_density_of_states_mass_mₑ": 6.7, "effective_density_of_valence_states_at_300_K_per_cm3": 4.4e+20, "valence_top_at": "Γ", "distance_to_the_next_valence_band_eV": 0.0}, "ground_state": {"method": "r²SCAN+rVV10", "program": "dft", "energy_above_hull_meV_per_atom": 27, "magnetic_order": "none"}, "notes_on_the_results": {"notes": ["Three bands meet at the valence top, to within 5 meV.", "With spin–orbit coupling the conduction bottom is at Γ, so the electrons' masses may differ from these.", "The remaining notes are on the crystal's structure and ground state.", "The crystal lies 27 meV per atom above another structure of this formula, one from OQMD in space group C2/c."]}, "run_times": {"this_property": ["r²SCAN+rVV10 single point with band energies, 2 runs (8 atoms, 3×3×3 k-mesh): 8 s (bands at 2 k-points) and 11 s (bands at 16 k-points) on 4 vCPUs (Intel Xeon).", "r²SCAN+rVV10 single point with band energies, 4 runs (8 atoms, 3×3×3 k-mesh): from 5 s (bands at 178 k-points) to 11 s (bands at 320 k-points) on 16 vCPUs (AMD EPYC), summing to 34 s.", "BoltzTraP2, band interpolation and Boltzmann transport (8 atoms, 9 bands, 250 irreducible k-points): 8 s on 4 vCPUs (AMD EPYC).", "Together these used 11 vCPU-minutes."]}}